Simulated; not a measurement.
{"formula": "LaCu3Au2", "space_group": "P6/mmm", "property": "orbital make-up of the electronic states", "method": {"name": "r²SCAN, with Löwdin's projections of the states", "program": "our DFT code", "known_error": "In our tests on 61 crystals, our DFT code and VASP agreed within 0.05 eV on a centre and 1 point on a share nine times in ten, but another choice of orbitals often changes a share by 10 to 60% of itself, and typically moves a centre by 0.1 eV, or by 0.3 for an early metal's d and 0.7 for a metal's p."}, "notes": ["Our DFT code projects the states on free atoms' orbitals, made orthogonal by Löwdin's method, and our own script averages over energy, so counts and shares are approximate.", "A shell's centre is the mean energy of the middle 80% of its filled states, over all its element's atoms, and its marks are the means around their 10% and 90% points. Its count includes its share of the bonds, so a formally empty shell has one too.", "Energies are from the Fermi level, and states are counted down to −12 eV, or −17 for La 5d. A shell may have gaps between its marks, so its centre is a mean and needn't be a level. Weight in a distant band can pull a mark far out, and the centre too.", "Densities of states are of both spins, and are converged to about 5%, except beside narrow peaks and in dips. Those at the Fermi level are averaged over about 0.1 eV, so beside a steep edge they take in its tail.", "The d shell of La is wide enough to take in part of the neighbours' states, so its weight in the filled states and at the Fermi level can be too high.", "The f shell of La is empty in the free atom, so its count is mixed in from other states, and its weight in the filled states and at the Fermi level depends much on the projection.", "These states are calculated without spin–orbit coupling, which would split Au 5d."], "caution": "Some of these results are doubtful; see the notes after them.", "values": {"filled_shells": {"La 5d": {"electrons_per_atom": 2.3, "centre_eV": -3.11, "lower_mark_eV": -6.5, "upper_mark_eV": -0.3}, "La 4f": {"electrons_per_atom": 0.2, "centre_eV": -2.89, "lower_mark_eV": -5.9, "upper_mark_eV": -0.3}, "Cu 3d": {"electrons_per_atom": 9.8, "centre_eV": -2.8, "lower_mark_eV": -4.1, "upper_mark_eV": -2.0}, "Au 5d": {"electrons_per_atom": 9.6, "centre_eV": -5.24, "lower_mark_eV": -6.3, "upper_mark_eV": -3.1}}, "states_at_the_fermi_level_per_eV_per_atom": 0.5, "mean_states_per_eV_per_atom_in_ranges_from_the_fermi_level": {"−1.5 to 0 eV": 0.36, "−0.3 to 0 eV": 0.46, "0 to 0.3 eV": 0.58, "0 to 1.5 eV": 0.54}, "shares_at_the_fermi_level_percent": {"La 5d": 32, "Cu 3d": 15, "Au 5d": 5, "La 4f": 3, "the rest": 44}, "states_at_the_fermi_level_per_eV_per_atom_of_its_element": {"La 5d": 0.96, "La 4f": 0.099, "Cu 3d": 0.15, "Au 5d": 0.081}}, "structure": {"cell": {"a": 5.372, "c": 4.297}, "sites": [["La", "1a", 0, 0, 0], ["Cu", "3g", 0.5, 0, 0.5], ["Au", "2c", "1/3", "2/3", 0]], "relaxed_in": "r²SCAN", "starting_structure": "a calculated one from the Alexandria database"}, "ground_state": {"method": "r²SCAN", "program": "our DFT code", "energy_above_hull_meV_per_atom": 84, "magnetic_order": "none"}, "notes_on_the_results": {"notes": ["Within 1.5 eV of the Fermi level the density of states, per eV and atom and averaged over about 0.1 eV, is highest (0.65) at +0.30 eV. Within 1.5 eV of the Fermi level it is lowest (0.27) at −1.45 eV.", "The rest of the states lies in shells that aren't named, such as most elements' outer s, or in no orbital, as between the atoms. At the Fermi level it is so large that the named shells are a poor description. Most metals' empty p shells aren't projected on, so their neighbours' counts and shares take in part of that weight."]}, "run_times": {"this_property": ["Our DFT code, r²SCAN single point with density of states (6 atoms, 8×8×8 k-mesh, 2,940-point k-mesh for the density of states): 32 s on 4 vCPUs (AMD EPYC)."]}}